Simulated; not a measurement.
{"formula": "RbK2Au3As2", "space_group": "R-3m", "property": "Mössbauer parameters", "of": {"nucleus": "197Au"}, "method": {"name": "r²SCAN+rVV10", "program": "dft", "known_error": "Those of linear gold(I) were 11 to 38% too small, and those of square-planar gold(III) up to 1.9 mm/s off, most of all where the measured one is near zero."}, "notes": ["Spin–orbit coupling is left out, which can move the gradients at and beside Au. In our tests it moved some heavy elements' by next to nothing, and Bi's in Bi₂Se₃ by over half.", "The line was fitted to shifts from −1.47 to +2.45 mm/s, so one outside that range may be further off.", "The remaining notes are on the crystal's structure and ground state.", "The gap in r²SCAN+rVV10 is typically 20 to 30% too narrow, by our tests.", "With spin–orbit coupling a gap in r²SCAN+rVV10 is usually too narrow, so it needn't be nearer the real one than the gap without."], "structure": {"cell": {"a": 6.089, "c": 20.375}, "sites": [["Rb", "3a", 0, 0, 0], ["K", "6c", 0, 0, 0.4154], ["Au", "9d", 0.5, 0, 0.5], ["As", "6c", 0, 0, 0.2547]], "relaxed_in": "r²SCAN+rVV10", "starting_structure": "a calculated one, made by putting other elements into a structure from the Materials Project or the Crystallography Open Database and relaxing it with the learned potential PET-OMat"}, "values": {"sites": {"Au": {"isomer_shift_mm_per_s": null, "quadrupole_splitting_mm_per_s": -4.74, "Vzz_1e21_V_per_m2": -44.5, "asymmetry": 0.15, "Vzz_axis": "towards a neighbouring As"}}}, "ground_state": {"method": "r²SCAN+rVV10", "program": "dft", "energy_above_hull_meV_per_atom": 0, "magnetic_order": "none"}, "notes_on_the_results": {"notes": ["The parameters are for atoms at rest. Velocities are for the γ ray of 77.3 keV. The splitting has the sign of eQVzz, for the ground level's tabulated quadrupole moment Q of +547 mb (Stone, IAEA, INDC(NDS)-0833, 2021).", "At Au the isomer shift comes out as +2.68 mm/s.", "By Löwdin's projections in the DFT code, Au's d orbitals hold 9.75 electrons, and dxy + dx²−y² − (dxz + dyz)/2 − dz² is +0.16, with z along the axis of Vzz. These counts move charge from anions to cations, so they compare only between sites with like neighbours, and to about 0.03 electron. A positive imbalance makes Vzz more positive, but uneven p orbitals, which aren't counted, often outweigh it.", "The isomer shift is against a source in Pt, from the density at the nucleus by a straight line that is fitted to the measured shifts of 12 sites. It misses those by nearly a fifth of their range, so the shift isn't given as a value."]}, "run_times": {"this_property": ["r²SCAN+rVV10 single point with electric field gradients (8 atoms, 196 k-points): 21 s on 4 vCPUs (Intel Xeon).", "r²SCAN+rVV10 single point (8 atoms, 196 k-points): 40 s on 4 vCPUs (Intel Xeon).", "Together these used 4.1 vCPU-minutes."]}}